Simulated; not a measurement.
{"formula": "ZrZn", "space_group": "Pnma", "property": "plasma frequency and Fermi velocity", "method": {"name": "r²SCAN", "program": "The DFT code and BoltzTraP2 26.3.1", "known_error": "In our tests on 28 metals, its plasma frequencies missed the measured ones by 13% in the median and were mostly too high, most of all in the magnets Fe and FeSn, at 1.7 and 2.6 times the measured."}, "notes": ["BoltzTraP2 interpolated the bands from 1584 irreducible k-points. The sums over the Fermi surface are at 300 K, without spin–orbit coupling. The plasma frequency is Drude's, unscreened. All electrons are taken to have one mean free path λ, which isn't calculated. Correlations that make electrons heavier are left out."], "structure": {"cell": {"a": 5.969, "b": 4.403, "c": 5.67}, "sites": [["Zr", "4c", 0.1472, 0.25, 0.1301], ["Zn", "4c", 0.0686, 0.25, 0.6272]], "relaxed_in": "r²SCAN", "starting_structure": "a calculated one from the Alexandria database"}, "values": {"plasma_frequency_eV": 2.6, "rms_fermi_velocity_1e5_m_per_s": 2.99, "resistivity_times_mean_free_path_1e-16_ohm_m2": 23.5, "lowest_plasma_frequency_eV": 2.41, "highest_plasma_frequency_eV": 2.86, "resistivity_times_mean_free_path_along_best_axis_1e-16_ohm_m2": 19.2, "resistivity_times_mean_free_path_along_worst_axis_1e-16_ohm_m2": 27.4}, "ground_state": {"method": "r²SCAN", "program": "dft", "energy_above_hull_meV_per_atom": 48, "magnetic_order": "none"}, "notes_on_the_results": {"notes": ["The plasma frequency is 2.86 eV along a, 2.52 along b and 2.41 along c, with a root mean square of 2.60. On their own k-mesh, these sums have 0.54 states per eV and atom at the Fermi level.", "The resistivity times λ is 19.2 × 10⁻¹⁶ Ω m² along a, 25.6 along b and 27.4 along c, with a harmonic mean of 23.5.", "The remaining notes are on the crystal's structure and ground state.", "The crystal lies 48 meV per atom above another structure of this formula, a measured one (COD 1540230) in space group Pm-3m."]}, "run_times": {"this_property": ["r²SCAN single point with band energies (8 atoms, 300 k-points, bands at 96 k-points): 14 s on 4 vCPUs (Intel Xeon).", "r²SCAN single point with band energies, 6 runs (8 atoms, 300 k-points): from 8 s (bands at 246 k-points) to 30 s (bands at 1,584 k-points) on 16 vCPUs, summing to 76 s.", "BoltzTraP2, band interpolation and Boltzmann transport, 4 runs (8 atoms): from 2 s (5 bands, 246 irreducible k-points) to 13 s (6 bands, 1,584 irreducible k-points) on 4 vCPUs (AMD EPYC), summing to 21 s.", "Together these used 23 vCPU-minutes."]}}